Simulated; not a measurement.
{"formula": "SrPt4Bi12", "space_group": "Im-3", "property": "relaxed structure and formation energy", "method": {"name": "r²SCAN+rVV10", "program": "dft"}, "notes": ["A learned potential took the relaxation's first steps, and DFT finished it. No distortion of lower symmetry was looked for, except any that an order of spins or orbitals brings, so the crystal may be unstable against one.", "The values with spin–orbit coupling rest on a further run, with no atom moved. All the others leave it out. In our tests on four compounds of Pb, formation energies lay 0.12 eV per atom below measured enthalpies on average without the coupling, and 0.03 below with it.", "The hull is built from a list of measured and predicted phases of these elements, in the same method. Most of those were relaxed by a learned potential and then loosely by DFT, which in a few left the potential's cell as it was.", "In our tests the cohesive energies of 22 transition metals missed by 0.4 eV per atom on average, and a compound carries its elements' errors in proportion.", "Without spin–orbit coupling, which lowers free atoms of Tl, Pb, Bi and Po, the cohesive energy is too high.", "The states at the Fermi level are averaged over about 0.1 eV.", "The formation energy is relative to fcc Sr (ferromagnetic in r²SCAN+rVV10, unlike the real metal; the moments lower that metal by about 8 meV per Sr atom), fcc Pt and rhombohedral Bi.", "Our list of phases has no other structure of this formula, so none was compared."], "values": {"formation_energy_eV_per_atom": -0.277, "energy_above_hull_meV_per_atom": 45, "cohesive_energy_eV_per_atom": 3.63, "band_gap_eV": 0.0, "states_at_fermi_level_per_eV_per_atom": 0.51, "unenhanced_sommerfeld_coefficient_mJ_per_K2_per_mol_of_atoms": 1.2, "density_g_per_cm3": 11.45, "volume_Å3_per_atom": 28.81, "magnetic_order": "none", "formation_energy_with_spin_orbit_eV_per_atom": -0.204, "band_gap_with_spin_orbit_eV": 0.0, "states_at_fermi_level_with_spin_orbit_per_eV_per_atom": 0.52, "dimensions_of_bonding": 3, "is_polar": false, "nearest_neighbours_Å": {"Pt–Bi": 2.78, "Sr–Bi": 3.71}, "neighbours": {"Sr": "12 Bi at 3.71 Å [distorted icosahedron]", "Pt": "6 Bi at 2.78 Å [octahedron, angles 85 to 95°]", "Bi": "2 Pt at 2.78 Å (126° apart), 2 Bi at 3.15 and 3.21 Å and 1 Sr at 3.71 Å"}, "lowest_mixture_of_other_formulas": [{"formula": "PtBi2", "space_group": "Pbca", "share_of_atoms": 0.706, "formation_energy_eV_per_atom": -0.274, "structure_is_from": "the Materials Project"}, {"formula": "SrBi2", "space_group": "P2_1/m", "share_of_atoms": 0.176, "formation_energy_eV_per_atom": -0.726, "structure_is_by_analogy": true}, {"formula": "Bi", "share_of_atoms": 0.118}], "energy_above_that_mixture_meV_per_atom": 45}, "structure": {"cell": {"a": 9.931}, "sites": [["Sr", "2a", 0, 0, 0], ["Pt", "8c", 0.25, 0.25, 0.25], ["Bi", "24g", 0, 0.1586, 0.3382]], "relaxed_in": "r²SCAN+rVV10", "before_relaxation": {"source": "a calculated one from the Alexandria database", "space_group": "Im-3", "cell": {"a": 10.056}, "sites": [["Sr", "2a", 0, 0, 0], ["Pt", "8c", 0.25, 0.25, 0.25], ["Bi", "24g", 0, 0.1593, 0.3384]]}}, "notes_on_the_results": {"notes": ["The relaxed crystal is itself among the listed phases, one from Alexandria.", "No lower state came from starting with parallel or opposed spins."], "on_the_method": {"known_error": "On compounds with a large volume per atom in our tests, it missed measured formation enthalpies by 0.06 eV per atom and volumes by 1.7% on average. Its competing phases and elements may have used any of our builds. Put on one zero, their energies agreed within 0.13 meV per atom in nine of ten, but about one magnetic run in fifty ended in another state."}}, "run_times": {"relaxation_and_ground_state": ["The learned potential PET-MAD, first guess at the structure, which DFT may not use (17 atoms): 22 s on 4 vCPUs (Intel Xeon).", "r²SCAN+rVV10 single point, 2 runs (spin-polarised): 8 s (17 atoms, 3×3×3 k-mesh) and 20 s (34 atoms, 32 k-points, light settings) on 16 vCPUs (AMD EPYC).", "r²SCAN+rVV10 single point, 6 runs: from 7 s (17 atoms, 4×4×4 k-mesh, light settings) to 38 s (17 atoms, 4×4×4 k-mesh, spin-polarised, light settings) on 4 vCPUs (Intel Xeon), summing to 2.2 min.", "r²SCAN+rVV10 relaxation (17 atoms, 5×5×5 k-mesh, 5 steps): 13 s on 16 vCPUs (Intel Xeon).", "r²SCAN+rVV10 single point with band energies (17 atoms, 5×5×5 k-mesh, bands at 35 k-points): 58 s on 4 vCPUs (Intel Xeon).", "r²SCAN+rVV10 single point with density of states (17 atoms, 32 k-points, 256-point k-mesh for the density of states): 24 s on 4 vCPUs (Intel Xeon 6975P-C).", "r²SCAN+rVV10+SOC single point with density of states (17 atoms, 32 k-points, 256-point k-mesh for the density of states): 17 s on 16 vCPUs (AMD EPYC).", "Together these used 31 vCPU-minutes."]}}